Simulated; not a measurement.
{"formula": "Mo2CrSi", "space_group": "Ama2", "property": "plasma frequency and Fermi velocity", "method": {"name": "r²SCAN", "program": "The DFT code and BoltzTraP2 26.3.1", "known_error": "In our tests on 28 metals, its plasma frequencies missed the measured ones by 13% in the median and were mostly too high, most of all in the magnets Fe and FeSn, at 1.7 and 2.6 times the measured."}, "notes": ["BoltzTraP2 interpolated the bands from 500 irreducible k-points. The sums over the Fermi surface are at 300 K, without spin–orbit coupling. The plasma frequency is Drude's, unscreened. All electrons are taken to have one mean free path λ, which isn't calculated. Correlations that make electrons heavier are left out.", "These are the figures of the magnetic order that is given, and can change much with that order.", "The remaining notes are on the crystal's structure and ground state.", "r²SCAN puts the magnetic metals Cr, Fe and Co too low in energy beside many of their compounds, so one that has been made can seem unstable, most of all where that element is among its competing phases.", "r²SCAN can give a metal moments that are too large, or that the real one lacks, and can choose the wrong order."], "values": {"plasma_frequency_eV": 4.7, "rms_fermi_velocity_1e5_m_per_s": 4.92, "resistivity_times_mean_free_path_1e-16_ohm_m2": 11.1, "lowest_plasma_frequency_eV": 4.57, "highest_plasma_frequency_eV": 4.78, "resistivity_times_mean_free_path_along_best_axis_1e-16_ohm_m2": 10.8, "resistivity_times_mean_free_path_along_worst_axis_1e-16_ohm_m2": 11.5}, "structure": {"cell": {"a": 4.852, "b": 6.714, "c": 6.725}, "sites": [["Mo", "4a", 0, 0, 0], ["Mo", "4b", 0.25, 0.1253, 0.3736], ["Cr", "4b", 0.25, 0.3769, 0.1216], ["Si", "4b", 0.25, 0.2435, 0.7496]], "relaxed_in": "r²SCAN", "starting_structure": "a calculated one from the Open Quantum Materials Database"}, "ground_state": {"method": "r²SCAN", "program": "dft", "energy_above_hull_meV_per_atom": 64, "magnetic_order": "antiferromagnetic"}, "notes_on_the_results": {"notes": ["The plasma frequency is 4.78 eV along c, 4.75 along b and 4.57 along a, with a root mean square of 4.70. On their own k-mesh, these sums have 0.48 states per eV and atom at the Fermi level.", "The resistivity times λ is 10.8 × 10⁻¹⁶ Ω m² along c, 11.1 along b and 11.5 along a, with a harmonic mean of 11.1."]}, "run_times": {"this_property": ["r²SCAN single point with band energies, 3 runs (8 atoms, 810 k-points, spin-polarised): from 34 s (bands at 198 k-points) to 44 s (bands at 320 k-points) on 16 vCPUs (AMD EPYC), summing to 1.9 min.", "BoltzTraP2, band interpolation and Boltzmann transport, 2 runs (8 atoms, 12 bands): 5 s (198 irreducible k-points) and 6 s (500 irreducible k-points) on 4 vCPUs (Intel Xeon).", "Together these used 32 vCPU-minutes."]}}